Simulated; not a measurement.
{"material": "amorphous Al₈₉Si₁₁ oxynitride with 42% N", "nominal_atomic_percent": {"Al": 38.95, "N": 23.62, "O": 32.62, "Si": 4.81}, "how_its_cells_were_made": "The learned potential PET-MAD-S 1.6 cooled 6 melts of about 104 atoms (starting temperature 3600 to 4100 K) at 79 to 250 K/ps, with its pressure corrected to DFT's, to 45% of their starting temperature, and then to 300 K in a few ps. VASP, in r²SCAN+rVV10 without spin, then relaxed each glass's atoms and volume at 0 K. Springs kept the hot anions from pairing. So fast a quench leaves more disorder than a real glass has, and the composition may really crystallise or unmix.", "cells": 6, "density": {"method": "The volume that VASP's r²SCAN+rVV10 gave after the learned potential's quench.", "known_error": "It was 4% from the measured density (root mean square) in 45 oxide glasses and dense films.", "g_per_cm3": 3.09}, "thermal_conductivity": {"method": "Calculated by the harmonic theory of Allen and Feldman, in r²SCAN+rVV10 without spin, by our plane-wave PAW DFT code. That relaxed each cell's atoms again at its volume, to 0.003 eV/Å, and found its force constants by perturbation theory, at 500 eV and Γ. They were interpolated to 4×4×4 wavevectors, with the long-ranged forces of the Born charges. A mode's diffusivity sums its couplings to the others by the heat flux, and we gave that sum's delta function a Gaussian's standard deviation of 1.5 to 1.6 meV, which is four spacings of the lower half of the modes. The modes have Bose–Einstein statistics, and the structure is frozen at every temperature. Anharmonicity, the long free paths of sound waves, any electrons' heat and a film's interfaces are left out.", "known_error": "It usually reads low, and it failed its check on films. For about 55 bulk oxide glasses at room temperature, it gave a median 0.8 of the measured value, and 0.65 to 1.1 for eight in ten. About a quarter of those were measured as diffusivities, which we multiplied by our own heat capacities. For 19 oxide and nitride films the median was 0.8 too, but that range was 0.5 to 1.6, and it predicted the changes between one laboratory's films no better than assuming none. In–Zn and In–Ga–Zn oxides read 0.45 to 0.75, and no oxide of Hf or Zr could be checked. Other temperatures are nearly unchecked, and the cold values can be much lower still, as Si₃N₄'s was at 100 K.", "numerical_tests": "In tests on three to fourteen oxide cells each, other k-points, a higher cutoff or HSE06 moved the value at 300 K by under 2%. Twice the atoms moved Al₂O₃'s by 2%, and SiO₂'s by −1 ± 8%. VASP's force constants, with our own sum, agreed within 3% in two cells.", "cautions": ["Some of these results are doubtful; see the notes after them."], "at_300_k_w_per_m_k": 1.49, "its_standard_error_over_the_cells": 0.03, "by_cell_at_300_k_w_per_m_k": {"1": 1.4, "2": 1.5, "3": 1.61, "4": 1.45, "5": 1.47, "6": 1.51}, "thermal_diffusivity_at_300_k_mm2_per_s": 0.632, "by_temperature_w_per_m_k": {"100 K": 0.557, "150 K": 0.897, "200 K": 1.16, "250 K": 1.35, "300 K": 1.49, "400 K": 1.67, "500 K": 1.78, "600 K": 1.84}, "notes_on_the_results": {"cautions": ["In cell 5, some interpolated modes away from Γ are imaginary, and are left out.", "In every cell, halving or doubling the Gaussian changes the value at 100 K by 12 to 15%."]}}, "minimum_thermal_conductivity": {"method": "Cahill and Pohl's formula, for comparison, with the speeds of sound from Voigt's averages of VASP's r²SCAN+rVV10 elastic constants. For those a learned potential proposed how the ions follow a strain.", "known_error": "For about 75 oxides and nitrides, the value at 300 K was a median 1.0 times the measured one, and 0.7 to 1.6 for eight in ten. Such cells' Young's moduli average about a fifth under the measured ones, so the speeds are probably a tenth low.", "longitudinal_and_transverse_speeds_km_per_s": [8.75, 4.89], "at_300_k_w_per_m_k": 1.5, "at_high_temperature_w_per_m_k": 2.1}, "thermodynamics": {"method": "Our harmonic sums over the same r²SCAN+rVV10 modes of our DFT code, at constant volume.", "known_error": "They weren't checked against measurements. They leave out anharmonicity, expansion, the glass transition and the configurational entropy.", "heat_capacity_j_per_g_k": {"100 K": 0.204, "150 K": 0.374, "200 K": 0.529, "250 K": 0.66, "300 K": 0.765, "400 K": 0.912, "500 K": 1.0, "600 K": 1.06}, "vibrational_entropy_at_300_k_j_per_k_and_mole_of_atoms": 12.3, "zero_point_energy_mev_per_atom": 94.7}, "vibrations": {"method": "Our sums over the same harmonic r²SCAN+rVV10 modes and Allen–Feldman diffusivities of our DFT code, with the cells pooled. A participation ratio is 1 where all atoms share a mode's energy equally.", "known_error": "They weren't checked against measurements. In four cells of various glasses, VASP's wavenumbers agreed within about 5 cm⁻¹ (root mean square). So small a cell describes the lowest band poorly, and overstates a localised mode's participation ratio.", "columns": ["per cent of the modes", "their mean diffusivity in mm²/s", "per cent of the conductivity at 300 K", "their mean participation ratio at Γ", "per cent of the infrared intensity at Γ, by the Born charges of every cell"], "by_wavenumber_per_cm": {"0 to 100": [1.6, 1.89, 7.5, 0.2, 0.3], "100 to 200": [9.3, 0.893, 20.1, 0.46, 1.5], "200 to 300": [14.2, 0.751, 23.9, 0.48, 4.1], "300 to 400": [14.3, 0.694, 20.0, 0.48, 6.1], "400 to 500": [11.8, 0.569, 11.8, 0.48, 8.5], "500 to 600": [11.9, 0.44, 7.7, 0.43, 13.9], "600 to 700": [11.6, 0.312, 4.3, 0.37, 21.3], "700 to 800": [10.5, 0.26, 2.6, 0.28, 22.4], "800 to 900": [7.8, 0.244, 1.4, 0.21, 12.5], "900 to 1000": [4.7, 0.203, 0.6, 0.11, 5.3], "1000 to 1100": [1.9, 0.143, 0.1, 0.05, 3.2], "1100 to 1200": [0.4, 0.049, 0.0, 0.03, 1.0]}}, "dielectric_response": {"method": "Perturbation theory in r²SCAN+rVV10 by our DFT code, on a shifted 2×2×2 mesh, with the ions' part from the harmonic modes at Γ. One soft mode can dominate that part in a cell, so these are medians over every cell.", "known_error": "These weren't themselves checked against measurements. In 356 oxide cells both constants were a median 2% above those of a method in VASP, whose static constant erred by about 25% against measured oxides. That one was 1.6 to 1.8 times too high for five of nine films with much La or Zr, and only 0.4 to 0.6 of the four highest measured constants, those of Nb₂O₅, SrTa₂O₆, LaLuO₃ and a bismuth borate.", "electronic_dielectric_constant": 3.39, "static_dielectric_constant": 9.43, "mean_born_charges_e": {"Al": 2.7, "N": -2.29, "O": -2.01, "Si": 3.0}}, "notes_on_the_results": {"remarks": ["1 of the 6 melts showed Bragg peaks at first, and ended amorphous only when cooled again, faster."]}, "run_times": ["r²SCAN+rVV10 relaxation, perturbation theory with a field and Allen–Feldman sums in our DFT code, 6 runs (103 to 105 atoms): 330 to 399 s each on 16 vCPUs (AMD EPYC)."]}